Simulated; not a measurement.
{"formula": "Tl2(OH)Br", "space_group": "P2_1/m", "property": "orbital make-up of the electronic states", "method": {"name": "r²SCAN+rVV10, with Löwdin's projections of the states", "program": "our DFT code", "known_error": "In our tests on 61 crystals, our DFT code and VASP agreed within 0.05 eV on a centre and 1 point on a share nine times in ten, but another choice of orbitals often changes a share by 10 to 60% of itself, and typically moves a centre by 0.1 eV, or by 0.3 for an early metal's d and 0.7 for a metal's p."}, "notes": ["Our DFT code projects the states on free atoms' orbitals, made orthogonal by Löwdin's method, and our own script averages over energy, so counts and shares are approximate.", "A shell's centre is the mean energy of the middle 80% of its filled states, over all its element's atoms, and its marks are the means around their 10% and 90% points. Its count includes its share of the bonds, so a formally empty shell has one too.", "What a shell has below the lowest energy that is counted, as in the 2s bands of N, O and F, is left out, so its count can be short.", "Energies are from the valence-band top, and states are counted down to −12 eV, or −17 for Tl 6s. A shell may have gaps between its marks, so its centre is a mean and needn't be a level. Weight in a distant band can pull a mark far out, and the centre too.", "The shares of the highest filled and the lowest empty state are means over any states that are degenerate with them. Those within 0.3 eV can differ, since a flatter band nearby can outweigh that state.", "The rest of the states lies in shells that aren't named, such as most elements' outer s, or in no orbital, as between the atoms.", "These states are calculated without spin–orbit coupling, which would split Br 4p and Tl 6p.", "The remaining notes are on the crystal's structure and ground state.", "The gap in r²SCAN+rVV10 is typically 20 to 30% too narrow, by our tests.", "With spin–orbit coupling a gap in r²SCAN+rVV10 is usually too narrow, so it needn't be nearer the real one than the gap without."], "structure": {"cell": {"a": 6.592, "b": 4.057, "c": 8.621, "beta": 105.8}, "sites": [["Tl", "2e", 0.1986, 0.25, 0.3394], ["Tl", "2e", 0.7242, 0.25, 0.9728], ["O", "2e", 0.0742, 0.25, 0.883], ["H", "2e", 0.1327, 0.25, 0.7913], ["Br", "2e", 0.7202, 0.25, 0.3701]], "relaxed_in": "r²SCAN+rVV10", "starting_structure": "a calculated one, made by putting other elements into a structure from the Materials Project or the Crystallography Open Database and relaxing it with the learned potential PET-OMat"}, "values": {"filled_shells": {"Tl 6s": {"electrons_per_atom": 1.8, "centre_eV": -3.65, "lower_mark_eV": -5.9, "upper_mark_eV": -0.5}, "Tl 6p": {"electrons_per_atom": 0.8, "centre_eV": -2.83, "lower_mark_eV": -5.8, "upper_mark_eV": -0.8}, "O 2p": {"electrons_per_atom": 4.9, "centre_eV": -2.92, "lower_mark_eV": -6.1, "upper_mark_eV": -0.5}, "H 1s": {"electrons_per_atom": 0.3, "centre_eV": -5.5, "lower_mark_eV": -6.5, "upper_mark_eV": -4.0}, "Br 4p": {"electrons_per_atom": 5.4, "centre_eV": -1.86, "lower_mark_eV": -3.9, "upper_mark_eV": -0.8}}, "shares_within_0.3_eV_of_the_valence_band_top_percent": {"O 2p": 42, "Tl 6s": 35, "Br 4p": 15, "Tl 6p": 6, "the rest": 2}, "shares_within_0.3_eV_of_the_conduction_band_bottom_percent": {"Tl 6p": 81, "Br 4p": 4, "Tl 6s": 2, "O 2p": 2, "the rest": 11}, "shares_of_the_highest_filled_state_percent": {"Tl 6s": 40, "Br 4p": 32, "O 2p": 25, "Tl 6p": 2, "the rest": 1}, "shares_of_the_lowest_empty_state_percent": {"Tl 6p": 83, "Br 4p": 3, "Tl 6s": 1, "O 2p": 1, "the rest": 12}}, "ground_state": {"method": "r²SCAN+rVV10", "program": "our DFT code", "energy_above_hull_meV_per_atom": 18, "magnetic_order": "none"}, "notes_on_the_results": {"notes": ["The remaining notes are on the crystal's structure and ground state.", "The crystal's strongest bonds, judged by their lengths, formed chains before its relaxation, and now form a three-dimensional network."]}, "run_times": {"this_property": ["Our DFT code, r²SCAN+rVV10 single point with density of states (10 atoms, 72 k-points, 882-point k-mesh for the density of states): 28 s on 16 vCPUs (Intel Xeon)."]}}